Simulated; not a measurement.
{"formula": "C6H10CdN4O8S2", "space_group": "P2_1/c", "property": "orbital make-up of the electronic states", "method": {"name": "r²SCAN+rVV10, with Löwdin's projections of the states", "program": "our DFT code", "known_error": "In our tests on 61 crystals, our DFT code and VASP agreed within 0.05 eV on a centre and 1 point on a share nine times in ten, but another choice of orbitals often changes a share by 10 to 60% of itself, and typically moves a centre by 0.1 eV, or by 0.3 for an early metal's d and 0.7 for a metal's p."}, "notes": ["Our DFT code projects the states on free atoms' orbitals, made orthogonal by Löwdin's method, and our own script averages over energy, so counts and shares are approximate.", "A shell's centre is the mean energy of the middle 80% of its filled states, over all its element's atoms, and its marks are the means around their 10% and 90% points. Its count includes its share of the bonds, so a formally empty shell has one too.", "In our tests against measurement (in arXiv:1505.05245 and arXiv:2007.11150), r²SCAN put the d states of Zn and Cd 1.6 to 3.2 eV too high.", "Energies are from the valence-band top, and states are counted down to −12 eV, or −17 for Cd 4d. A shell may have gaps between its marks, so its centre is a mean and needn't be a level. Weight in a distant band can pull a mark far out, and the centre too.", "The shares of the highest filled and the lowest empty state are means over any states that are degenerate with them. Those within 0.3 eV can differ, since a flatter band nearby can outweigh that state.", "The rest of the states lies in shells that aren't named, such as most elements' outer s, or in no orbital, as between the atoms. Most metals' empty p shells aren't projected on, so their neighbours' counts and shares take in part of that weight.", "The remaining notes are on the crystal's structure and ground state.", "The gap in r²SCAN+rVV10 is typically 20 to 30% too narrow, by our tests."], "caution": "Some of these results are doubtful; see the notes after them.", "values": {"filled_shells": {"Cd 4d": {"electrons_per_atom": 10.0, "centre_eV": -5.96, "lower_mark_eV": -6.9, "upper_mark_eV": -3.9}, "C 2p": {"electrons_per_atom": 2.8, "centre_eV": -4.42, "lower_mark_eV": -9.4, "upper_mark_eV": -0.4}, "O 2p": {"electrons_per_atom": 4.9, "centre_eV": -3.08, "lower_mark_eV": -7.1, "upper_mark_eV": -0.7}, "N 2p": {"electrons_per_atom": 3.4, "centre_eV": -4.76, "lower_mark_eV": -9.9, "upper_mark_eV": -0.5}, "H 1s": {"electrons_per_atom": 0.5, "centre_eV": -6.76, "lower_mark_eV": -9.7, "upper_mark_eV": -4.1}, "S 3p": {"electrons_per_atom": 1.5, "centre_eV": -6.85, "lower_mark_eV": -11.2, "upper_mark_eV": -4.3}}, "shares_within_0.3_eV_of_the_valence_band_top_percent": {"C 2p": 44, "O 2p": 30, "N 2p": 25, "Cd 4d": 1, "the rest": 1}, "shares_within_0.3_eV_of_the_conduction_band_bottom_percent": {"C 2p": 46, "N 2p": 45, "O 2p": 1, "the rest": 8}, "shares_of_the_highest_filled_state_percent": {"C 2p": 46, "O 2p": 30, "N 2p": 22, "Cd 4d": 1, "the rest": 1}, "shares_of_the_lowest_empty_state_percent": {"C 2p": 46, "N 2p": 44, "the rest": 9}}, "structure": {"cell": {"a": 8.684, "b": 10.02, "c": 7.388, "beta": 99.04}, "sites": [["Cd", "2a", 0, 0, 0], ["C", "4e", 0.1189, 0.1943, 0.5798], ["C", "4e", 0.2526, 0.1151, 0.621], ["C", "4e", 0.3773, 0.2005, 0.613], ["O", "4e", 0.1042, 0.5733, 0.2475], ["O", "4e", 0.2142, 0.605, 0.6671], ["O", "4e", 0.2793, 0.6374, 0.0399], ["O", "4e", 0.3866, 0.5601, 0.3458], ["N", "4e", 0.1589, 0.1811, 0.0475], ["N", "4e", 0.3159, 0.1795, 0.0689], ["H", "4e", -0.0018, 0.1672, 0.5733], ["H", "4e", 0.2283, 0.6153, 0.8002], ["H", "4e", 0.244, 0.6894, 0.6165], ["H", "4e", 0.374, 0.0929, 0.0537], ["H", "4e", 0.5015, 0.1842, 0.6354], ["S", "4e", 0.2585, 0.5499, 0.1947]], "relaxed_in": "r²SCAN+rVV10", "starting_structure": "a measured one from the Crystallography Open Database"}, "ground_state": {"method": "r²SCAN+rVV10", "program": "our DFT code", "energy_above_hull_meV_per_atom": 211, "magnetic_order": "none"}, "notes_on_the_results": {"notes": ["What a shell has below the lowest energy that is counted, as in the 2s bands of N, O and F, is left out, so its count can be short. That limit may run through a band here, so the marks and centres of S 3p may depend on it."]}, "run_times": {"this_property": ["Our DFT code, r²SCAN+rVV10 single point with density of states (62 atoms, 36 k-points, 336-point k-mesh for the density of states): 1.7 min on 16 vCPUs (AMD EPYC)."]}}